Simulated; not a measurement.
{"formula": "BaBi(PO4)2", "space_group": "P-3", "property": "effective masses", "method": {"name": "r²SCAN without spin–orbit coupling or phonons, as the bare bands' conductivity masses, averaged over each edge's carriers at 300 K", "program": "The DFT code and BoltzTraP2 26.3.1"}, "notes": ["A carrier's mass is the harmonic mean over directions.", "The distance to the next band is the least at one k-point, among the states within 0.1 eV of the edge.", "The moments are held in their order, which a real crystal may have lost at 300 K. Another order, even of nearly the same energy, can halve or double a heavy mass.", "Values are capped at 50 mₑ. A heavier mass is only rough, and the interpolation's noise can make it far too light.", "The remaining notes are on the crystal's structure and ground state.", "r²SCAN can choose the wrong magnetic order, or give one to a crystal that really has none."], "caution": "Some of these results are doubtful; see the notes after them.", "values": {"electron_mass_mₑ": 5.8, "electron_masses_by_direction_mₑ": {"in the ab plane": 4.1, "along c": 36}, "electron_density_of_states_mass_mₑ": 3.3, "effective_density_of_conduction_states_at_300_K_per_cm3": 1.5e+20, "distance_to_the_next_conduction_band_of_its_spin_eV": "over 5", "hole_mass_mₑ": 26, "hole_masses_by_direction_mₑ": {"in the ab plane": 18, "along c": "over 50"}, "hole_density_of_states_mass_mₑ": 22, "effective_density_of_valence_states_at_300_K_per_cm3": 2.5e+21, "distance_to_the_next_valence_band_of_its_spin_eV": 0.58}, "structure": {"cell": {"a": 5.018, "c": 8.074}, "sites": [["Ba", "1a", 0, 0, 0], ["Bi", "1b", 0, 0, 0.5], ["P", "2d", "1/3", "2/3", 0.2559], ["O", "2d", "1/3", "2/3", 0.0682], ["O", "6g", 0.056, 0.3611, 0.3176]], "relaxed_in": "r²SCAN", "starting_structure": "a calculated one from the Alexandria database"}, "ground_state": {"method": "r²SCAN", "program": "dft", "energy_above_hull_meV_per_atom": 92, "magnetic_order": "antiferromagnetic"}, "notes_on_the_results": {"notes": ["Electrons: 4.08 mₑ in the ab plane and 35.8 along c, with a harmonic mean of 5.79. Their density-of-states mass, with all bands and valleys, is 3.31 mₑ. At the edge's own wavevector, the next band of its spin lies 5.57 eV higher. Among the states within 0.1 eV of the edge, that vertical distance falls to about 5.06 eV.", "Holes: 18.5 mₑ in the ab plane and 140 along c, with a harmonic mean of 26.0. Their density-of-states mass, with all bands and valleys, is 21.7 mₑ. At the edge's own wavevector, the next band of its spin lies 0.90 eV lower. Among the states within 0.1 eV of the edge, that vertical distance falls to about 0.58 eV.", "The gap of these bands, 0.34 eV, is well under HSE06's, 1.05, so their edges may be other states than the real ones, or have other shapes.", "The magnetic cell is twice as large as the crystal's primitive cell. That folds the bands, so the next band can be the same one, brought from another wavevector.", "The remaining notes are on the crystal's structure and ground state.", "Each spin is spread over several atoms or lies between them. The spin density's absolute value adds up to 1.12 μB per formula unit, and the moments within atomic spheres, without their signs, to 0.79. The state that counts as parallel spins has a net moment of 1.00 μB per formula unit.", "In r²SCAN, a gap as narrow as this crystal's is often half the real one, or less.", "By the formula's charges, its Bi has a partly filled s shell, so in the real crystal those ions may split into two valences, and have no moments. In our tests the lowest forms of BaBiO₃, SrBiO₃ and BiO₂ had two Bi sites and no moments."], "on_the_method": {"known_error": "We have no test on magnets or on bands as narrow as its electrons' and holes', whose masses depend strongly on the functional, and whose real carriers often hop as small polarons."}}, "run_times": {"this_property": ["r²SCAN single point with band energies, 2 runs (24 atoms, 144 k-points, spin-polarised): 2.4 min (bands at 28 k-points) and 3.9 min (bands at 1 k-point) on 4 vCPUs (Intel Xeon).", "r²SCAN single point with band energies, 3 runs (24 atoms, 144 k-points, spin-polarised): from 57 s (bands at 139 k-points) to 1.7 min (bands at 320 k-points) on 16 vCPUs (Intel Xeon), summing to 3.9 min.", "BoltzTraP2, band interpolation and Boltzmann transport (24 atoms, 4 bands, 127 irreducible k-points): 7 s on 4 vCPUs (AMD EPYC).", "Together these used 89 vCPU-minutes."]}}